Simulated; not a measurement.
{"material": "amorphous Sb₅₇Te₄₃", "family": "selector and phase-change alloys", "design": {"base": "Te", "second": "Sb", "second_percent": 57, "third": null, "third_percent": 0, "fourth": null, "fourth_percent": 0}, "nominal_atomic_percent": {"Sb": 57.0, "Te": 43.0}, "method": "One cell of this glass, which learned potentials quenched from the melt and DFT then relaxed. One cell's values scatter about the glass's. The melts were cooled under a load, which was chosen to bring six trial glasses near their measured densities. So fast a quench leaves more disorder than a real glass has, and the composition may really crystallise or unmix. The cells were relaxed in r²SCAN+rVV10 at one k-point, without spin, first by VASP and then more tightly by our DFT code, which moved this cell's atoms by up to 0.22 Å. The density, the neighbours, the spectrum and HSE06's levels are our DFT code's, of the cells as it left them. The moduli, the formation energy and any dielectric constant are VASP's, of the cells as VASP had left them. A cell counts as relaxed if no force is over 0.15 eV/Å. A learned potential proposes how the ions follow a strain or a field, and directions in which it slides are pinned. That can leave one cell's modulus a fifth too high. The moduli are Voigt's averages, an upper bound. Neighbours are counted within 0.4 Å of the sum of their covalent radii but not across four-membered rings, and their means are over the atoms. The mean bond length averages each kind of bond's median. The formation energy is from the elements' crystals and molecules, whose runs had their own cutoff and k-meshes, with no correction. The electrons' responses are plain r²SCAN's. The spectrum is our DFT code's, of independent electrons on a 2×2×2 mesh, with the empty bands raised by HSE06's shift. Tauc's line is fitted where α is 100,000 to 400,000 per cm. The index is at 1550 nm, from that spectrum alone. The index leaves out the defects' absorption, below the Tauc gap or under 0.25 eV in r²SCAN. A nearly gapless cell's index can be a fifth from the others'. In plain r²SCAN this cell's gap is 0.30 eV at Γ, but 0.08 eV on the spectrum's mesh, so a gap at Γ overstates its band gap.", "check_against_measurements": {"summary": "Against measurements on chalcogenide films and glasses, this method's mean error, and its root-mean-square error in a change, were: density 3% low and 4% (32 cases, and 1 with no value); Young's modulus 14% low and 20% (32 cases); index 7% high and 11% (18 cases); dielectric constant κ 4% high and 24% (8 cases, and 2 with no value); Tauc gap 22% low and 29% (27 cases). Over amorphous materials of all sorts, they were 1% high and 2% for 50 bond lengths, and 1% high and 13% for 53 coordination numbers. Between like materials the Tauc gap did no better than predicting no change. There were too few cases to judge dielectric constant κ. No formation energy or thermal conductivity was compared. The check didn't have our DFT code's relaxation, spectra and levels, so the errors with those are untested.", "properties": {"density": {"bar": "met", "least_change_taken_as_resolved": "10%"}, "Young's modulus": {"bar": "missed, with an error in a change of 20%, against a bar of 13% and 44% for predicting no change", "least_change_taken_as_resolved": "22%"}, "refractive index": {"bar": "missed, with an error in a change of 11%, against a bar of 3.5% and 22% for predicting no change", "least_change_taken_as_resolved": "13%"}, "mean bond length": {"bar": "missed, with an error in a change of 2.7% among films, against a bar of 2% and 22% for predicting no change", "least_change_taken_as_resolved": "4%"}, "mean coordination number": {"bar": "missed, with an error in a change of 13% (15% among films), against a bar of 10% and 69% for predicting no change", "least_change_taken_as_resolved": "17%"}}, "failed": {"Tauc gap, between like materials": "an error in a change of 29%, against a bar of 9% and 24% for predicting no change"}}, "atoms_in_the_cell": {"Sb": 58, "Te": 44}, "density_g_per_cm3": 5.901, "youngs_modulus_gpa": null, "mean_coordination": 2.824, "mean_bond_length_angstrom": 2.88, "formation_energy_ev_per_atom": 0.053, "refractive_index": 5.219, "tauc_gap_ev": null, "bulk_modulus_gpa": null, "shear_modulus_gpa": null, "hse06_gap_between_levels_at_gamma_ev": 0.391, "failures": ["It gave no response to a field. As VASP had left it, its gap in r²SCAN is under 0.25 eV, which is too narrow for a finite field."], "structure_from_the_learned_potential": {"cubic_cell_side_angstrom": 15.006, "positions_angstrom": {"Sb": [[5.324, 0.495, 3.864], [4.163, 3.175, 9.262], [12.59, 10.961, 8.679], [2.339, 13.347, 2.3], [9.938, 4.105, 6.101], [11.113, 2.03, 11.431], [6.782, 6.079, 1.403], [7.306, 2.789, 3.963], [4.658, 11.962, 0.348], [1.284, 13.158, 6.396], [14.291, 11.434, 2.62], [5.355, 9.416, 14.095], [6.49, 13.032, 9.549], [7.064, 3.888, 12.054], [10.685, 6.84, 9.213], [9.14, 6.755, 5.35], [12.643, 9.642, 11.257], [6.6, 5.767, 4.317], [12.743, 0.332, 6.001], [3.905, 9.653, 7.651], [3.348, 2.369, 5.322], [13.416, 4.68, 13.49], [13.997, 12.065, 14.417], [4.555, 6.045, 10.069], [0.64, 6.027, 4.722], [12.259, 13.544, 2.607], [8.295, 3.85, 8.444], [9.646, 1.135, 4.739], [8.595, 10.257, 9.429], [6.579, 0.712, 10.702], [6.13, 3.08, 6.627], [9.779, 6.339, 13.811], [9.99, 11.968, 1.806], [10.551, 12.237, 10.308], [14.305, 3.484, 5.275], [6.075, 11.288, 2.758], [3.429, 0.182, 7.994], [7.341, 2.533, 14.592], [0.299, 7.385, 1.709], [1.531, 8.802, 10.697], [2.011, 9.718, 2.012], [5.581, 8.702, 4.156], [11.25, 6.391, 3.248], [12.886, 8.886, 2.367], [7.757, 13.769, 2.439], [1.867, 0.34, 10.928], [1.747, 5.914, 10.771], [5.183, 0.561, 13.236], [0.231, 7.925, 13.881], [1.133, 6.302, 7.62], [1.139, 2.151, 3.458], [9.774, 4.591, 11.408], [12.818, 14.336, 11.362], [11.594, 12.685, 5.326], [0.233, 14.509, 4.079], [9.751, 11.085, 14.051], [14.676, 1.192, 12.569], [13.906, 1.619, 1.333]], "Te": [[9.874, 9.963, 3.666], [3.192, 2.666, 11.922], [0.489, 14.578, 0.029], [7.053, 11.4, 11.736], [0.734, 9.287, 8.053], [7.579, 6.55, 8.256], [14.782, 12.26, 11.602], [2.853, 8.828, 4.801], [7.85, 9.301, 0.513], [1.666, 10.369, 14.111], [4.188, 7.877, 1.223], [12.146, 9.466, 14.502], [5.143, 3.854, 0.79], [4.21, 12.638, 4.473], [14.465, 14.465, 8.108], [11.087, 1.419, 8.321], [10.763, 9.202, 7.438], [0.479, 3.68, 0.176], [11.645, 13.788, 13.936], [3.978, 6.62, 7.345], [6.934, 13.441, 14.458], [8.699, 13.439, 5.184], [12.162, 4.798, 7.661], [11.788, 2.473, 14.359], [1.657, 3.311, 7.894], [13.069, 7.585, 5.132], [9.531, 14.102, 8.475], [9.723, 0.914, 1.924], [2.503, 6.293, 13.484], [13.266, 6.99, 10.548], [3.335, 4.787, 3.882], [6.613, 9.848, 6.593], [9.855, 8.775, 11.492], [8.877, 0.285, 12.295], [3.704, 12.524, 9.039], [3.16, 13.583, 12.706], [7.072, 6.573, 12.954], [9.225, 4.55, 0.955], [12.209, 3.671, 3.355], [3.735, 0.71, 1.472], [14.45, 11.056, 5.425], [6.109, 0.254, 6.978], [4.34, 9.316, 10.525], [13.927, 3.51, 10.932]]}}, "structure_relaxed_by_dft": {"cubic_cell_side_angstrom": 15.28, "positions_angstrom": {"Sb": [[5.368, 0.252, 3.87], [4.407, 3.283, 9.524], [12.637, 10.907, 9.033], [2.194, 13.598, 2.468], [10.04, 3.933, 6.401], [11.191, 1.942, 11.812], [6.868, 6.222, 1.296], [7.472, 2.86, 3.773], [4.795, 12.027, 0.708], [1.723, 13.683, 6.506], [14.544, 11.721, 2.959], [5.679, 9.646, 14.602], [6.623, 13.282, 9.914], [6.872, 3.972, 12.157], [10.837, 6.782, 9.389], [9.21, 6.564, 5.62], [12.851, 9.449, 11.529], [6.882, 5.646, 4.193], [13.229, 0.353, 6.656], [4.039, 9.699, 7.845], [3.436, 2.759, 5.234], [13.978, 4.667, 13.337], [14.365, 12.237, 14.681], [4.479, 6.095, 10.246], [0.65, 6.236, 4.846], [12.716, 13.987, 3.015], [8.158, 3.759, 8.607], [10.285, 1.981, 3.822], [8.659, 10.231, 9.79], [6.783, 0.665, 11.197], [6.269, 2.958, 6.43], [9.973, 5.968, 13.764], [10.345, 12.503, 2.128], [10.577, 12.24, 10.599], [14.429, 3.755, 5.036], [6.538, 11.321, 2.929], [3.581, 0.024, 8.137], [7.153, 2.589, 14.666], [0.259, 7.654, 1.705], [1.512, 8.858, 10.817], [2.056, 9.909, 1.914], [5.494, 8.915, 4.205], [11.36, 6.671, 3.433], [13.095, 9.161, 2.568], [7.941, 14.281, 2.529], [1.942, 0.119, 11.241], [1.713, 5.952, 11.018], [5.144, 0.578, 13.61], [0.211, 8.096, 14.146], [1.152, 6.355, 7.722], [1.007, 2.312, 3.316], [9.638, 4.314, 11.276], [12.975, 14.409, 11.571], [11.946, 13.19, 5.669], [0.333, 15.0, 4.306], [10.145, 11.639, 14.639], [14.878, 1.009, 12.722], [14.308, 1.654, 1.117]], "Te": [[10.305, 10.384, 3.829], [3.268, 2.595, 12.058], [0.634, 14.727, 0.055], [7.182, 11.594, 12.047], [0.718, 9.195, 8.139], [7.532, 6.473, 8.223], [14.864, 12.296, 11.889], [2.85, 9.534, 4.844], [8.005, 9.643, 0.987], [1.631, 10.54, 14.217], [4.172, 8.102, 1.251], [12.173, 9.736, 14.916], [5.121, 4.057, 0.636], [4.245, 13.009, 4.627], [15.001, 14.511, 8.504], [11.148, 1.034, 8.572], [10.819, 9.201, 7.724], [0.646, 3.571, 15.102], [11.999, 14.052, 14.257], [3.995, 6.677, 7.487], [6.861, 13.733, 15.025], [9.387, 14.936, 5.179], [12.287, 4.837, 7.757], [11.897, 3.071, 14.431], [2.078, 3.191, 7.75], [13.207, 7.894, 5.237], [9.563, 14.029, 8.651], [9.651, 0.888, 1.245], [2.54, 6.52, 13.691], [13.441, 6.905, 10.46], [3.316, 5.256, 4.023], [6.665, 9.848, 6.749], [10.069, 8.85, 11.847], [9.077, 0.142, 12.701], [3.884, 12.708, 9.297], [3.151, 13.623, 12.991], [7.274, 6.66, 13.126], [9.283, 4.825, 0.992], [12.855, 4.376, 2.767], [3.63, 0.603, 1.638], [14.527, 11.563, 5.73], [6.223, 0.174, 7.072], [4.276, 9.505, 10.719], [14.266, 3.14, 10.941]]}}, "structure_as_vasp_had_left_it": {"cubic_cell_side_angstrom": 15.283, "positions_angstrom": {"Sb": [[5.333, 0.258, 3.87], [4.419, 3.292, 9.51], [12.657, 10.945, 8.971], [2.161, 13.611, 2.424], [10.015, 3.938, 6.439], [11.182, 1.951, 11.771], [6.856, 6.221, 1.344], [7.453, 2.837, 3.815], [4.802, 12.029, 0.699], [1.696, 13.664, 6.483], [14.545, 11.708, 2.911], [5.69, 9.645, 14.59], [6.617, 13.26, 9.886], [6.928, 4.005, 12.201], [10.887, 6.789, 9.384], [9.206, 6.59, 5.657], [12.902, 9.49, 11.478], [6.861, 5.64, 4.243], [13.192, 0.32, 6.615], [4.073, 9.723, 7.849], [3.474, 2.722, 5.239], [13.858, 4.713, 13.344], [14.325, 12.248, 14.678], [4.514, 6.105, 10.253], [0.673, 6.214, 4.841], [12.704, 13.98, 3.004], [8.18, 3.767, 8.697], [10.255, 1.88, 3.937], [8.687, 10.213, 9.755], [6.77, 0.665, 11.123], [6.252, 2.976, 6.481], [9.969, 6.011, 13.848], [10.333, 12.49, 2.097], [10.593, 12.24, 10.58], [14.47, 3.719, 5.134], [6.556, 11.325, 2.923], [3.53, 0.004, 8.154], [7.211, 2.596, 14.698], [0.293, 7.657, 1.715], [1.552, 8.862, 10.826], [2.074, 9.934, 1.945], [5.54, 8.904, 4.215], [11.361, 6.653, 3.487], [13.1, 9.13, 2.545], [7.925, 14.263, 2.503], [1.909, 0.181, 11.222], [1.734, 5.949, 11.021], [5.15, 0.596, 13.56], [0.242, 8.096, 14.149], [1.197, 6.369, 7.723], [1.022, 2.323, 3.329], [9.7, 4.382, 11.273], [12.98, 14.438, 11.548], [11.928, 13.12, 5.649], [0.305, 15.003, 4.282], [10.128, 11.606, 14.609], [14.853, 1.065, 12.734], [14.271, 1.718, 1.154]], "Te": [[10.284, 10.374, 3.821], [3.272, 2.624, 12.059], [0.564, 14.792, 0.072], [7.218, 11.592, 12.035], [0.773, 9.219, 8.136], [7.553, 6.489, 8.285], [14.898, 12.339, 11.897], [2.882, 9.475, 4.865], [8.019, 9.634, 0.989], [1.624, 10.565, 14.262], [4.187, 8.11, 1.252], [12.216, 9.744, 14.865], [5.132, 4.045, 0.639], [4.202, 13.001, 4.61], [14.975, 14.522, 8.488], [11.115, 1.035, 8.535], [10.833, 9.217, 7.688], [0.567, 3.652, 15.102], [11.958, 14.047, 14.227], [4.045, 6.682, 7.485], [6.858, 13.735, 14.985], [9.311, 14.774, 5.181], [12.309, 4.803, 7.75], [11.869, 2.998, 14.435], [2.088, 3.184, 7.761], [13.235, 7.908, 5.238], [9.534, 14.02, 8.646], [9.684, 0.885, 1.288], [2.592, 6.546, 13.685], [13.512, 6.947, 10.404], [3.33, 5.217, 3.987], [6.709, 9.876, 6.733], [10.124, 8.833, 11.808], [9.046, 0.163, 12.672], [3.855, 12.681, 9.319], [3.166, 13.712, 12.99], [7.285, 6.699, 13.175], [9.253, 4.768, 1.005], [12.768, 4.264, 2.928], [3.606, 0.628, 1.623], [14.558, 11.536, 5.691], [6.179, 0.175, 7.084], [4.328, 9.492, 10.731], [14.212, 3.189, 10.94]]}}, "notes_on_the_results": {"why_null": "Values of tauc_gap_ev that aren't known to be sound are left out. Values of youngs_modulus_gpa, bulk_modulus_gpa and shear_modulus_gpa that aren't known to be sound are left out."}, "run_times": ["melt and quench on a learned NEP in LAMMPS, and an anneal on PET-MAD-S 1.6, 6 runs (98 to 102 atoms): 632 to 1,019 s each on 4 vCPUs (AMD EPYC, Intel Xeon).", "r²SCAN+rVV10 relaxation in our DFT code, 6 runs (98 to 102 atoms): 75 to 199 s each on 8 vCPUs (AMD EPYC).", "r²SCAN optical spectrum and HSE06 levels in our DFT code, 6 runs (98 to 102 atoms): 151 to 299 s each on 16 vCPUs (AMD EPYC, Intel Xeon)."]}